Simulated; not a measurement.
{"formula": "ZnV2O6", "space_group": "C2/m", "property": "point defect", "of": {"defect": "Li on Zn's site"}, "method": {"name": "DD-RSH-CAM supercell at one k-point, with the atoms held where r²SCAN left them after a search in PBEsol, and corrected for its size", "program": "VASP 6.6.1, with our DFT code for the band gap and the permittivities, and pydefect 0.10.1 for the correction", "known_error": "Four deep acceptors' levels were 0.4 to 1.2 eV deeper than measured."}, "notes": ["Charges from +3 to −1 were calculated, in a supercell of 72 atoms whose images lie 9.6 Å apart. There, at one mean-value k-point, away from Γ, VASP relaxed 16 defect structures with PBEsol, and then, with r²SCAN, the best at each charge that the defect held. A relaxation stops, often at its first step in the second functional, once it is predicted to gain under 4 meV more in the first or 8 meV in the second, and that gain is counted. One that runs out of steps may have up to 50 meV left. The size correction (after Kumagai and Oba) uses a static permittivity of 10 to 27 by axis.", "This Li has no valence electron left to give once the defect's charge is −1, so at +3 the further holes are on the host's atoms, some of which may have formed a new bond. Only the nearest neighbours are listed, so longer bonds may be left out.", "The remaining notes are on the crystal's structure and ground state.", "A measured crystal that otherwise matches it is reported with a distortion to a lower symmetry, which the calculated one lacks.", "In our tests on thirteen oxides of pentavalent V, the gap in r²SCAN was from 13% narrower than the measured one to 30% wider, and more often wider."], "caution": "Some of these results are doubtful; see the notes after them.", "values": {"host_band_gap_eV": 4.87, "stable_charges": null, "transition_levels": [{"charges": "+3/+2", "above_valence_band_eV": 0.39, "below_conduction_band_eV": 4.48}, {"charges": "+2/-1", "above_valence_band_eV": null, "below_conduction_band_eV": null}]}, "structure": {"cell": {"a": 9.265, "b": 3.477, "c": 6.633, "beta": 110.34}, "sites": [["Zn", "2a", 0, 0, 0], ["V", "4i", 0.1958, 0, 0.6607], ["O", "4i", 0.0379, 0, 0.7276], ["O", "4i", 0.3059, 0, 0.4325], ["O", "4i", 0.3458, 0, 0.8888]], "relaxed_in": "r²SCAN", "starting_structure": "a measured one from the Crystallography Open Database"}, "ground_state": {"method": "r²SCAN", "program": "our DFT code", "energy_above_hull_meV_per_atom": 4, "magnetic_order": "none"}, "notes_on_the_results": {"notes": ["VASP then ran DD-RSH-CAM on five of the defect's structures and on the perfect cell, with the atoms held. Those are the states that were stable in r²SCAN or might become so, and the hybrid hasn't tested any other charge. The valence-band top is the perfect cell's highest level, moved by r²SCAN's step from its k-point to the true top, and the gap of 4.9 eV is DD-RSH-CAM's by our DFT code. DD-RSH-CAM's share of exact exchange falls from 100% at short range to 19% at long range, which is the inverse of the crystal's electronic permittivity, and is half way between at 0.3 Å. Where a band edge is made of d levels whose shell isn't full, DD-RSH-CAM's gap can be far too wide: by 1 to 3 eV in the monoxides from MnO to NiO (Liu et al., 2020, J. Phys.: Condens. Matter 32, 015502). In our tests it is 0.7 eV too wide in TiO₂, whose shell is empty, and in LiCoO₂, whose cobalt has no moment, it is 6.5 eV where HSE06 gives 4.2.", "The study in r²SCAN has these doubts. The closed shell at a charge of +1 came out unstable beside a stable open one, from whose structure it wasn't started. So a lower form or spin of it may have been missed, and its energy and levels aren't settled. The hybrid ran only on its structures, so a level beside a charge of +1 isn't settled here either.", "As the Fermi level rises through the gap, the defect's charge seems to go from +3 to +2, then −1. (+3/+2) lies 0.39 eV above the valence-band top and 4.48 eV below the conduction-band bottom. (+2/−1) isn't settled, and came out 1.82 eV above the valence-band top and 3.05 eV below the conduction-band bottom. It takes more than one electron at once (negative U), and there the charge +1 lies 1.24 eV higher and 0 lies 0.35 eV higher.", "Counting from the valence-band top, the study from r²SCAN's energies, in HSE06's gap of 3.8 eV, has (+3/+2) at 0.07 eV; (+2/−1) at 0.94 eV. That puts (+3/+2) 3.75 eV and (+2/−1) 2.87 eV below HSE06's conduction-band bottom. Not all of that study's levels are settled.", "At a charge of −1, it has 6 O at 1.99 to 2.38 Å, where Zn had 6 O at 1.96 to 2.21 Å. At a charge of +2, with one unpaired electron and 85% of the atoms' spin on two O, it has 4 O at 1.87 to 1.97 Å, where Zn had 6 O at 1.96 to 2.21 Å (of which 2 O are now 2.71 to 3.19 Å away), and lies 0.7 Å off the site, and one O atom has moved 1.8 Å off its site. At a charge of +3, it has 3 O at 1.90 to 2.03 Å, where Zn had 6 O at 1.96 to 2.21 Å (of which 3 O are now 2.53 to 3.01 Å away), and lies 0.5 Å off the site, and one O atom has moved 1.8 Å off its site.", "At a charge of 0, DD-RSH-CAM leaves a force of 2.3 eV/Å, net of any in the perfect cell, on an atom of a localised state that misses being stable by 0.35 eV, so that state might gain up to some tenths of an eV by relaxing.", "The remaining notes are on the crystal's structure and ground state.", "The crystal's relaxation began in space group C2 with 9 atoms in the primitive cell, and ended within 0.03 Å of the higher symmetry of space group C2/m."]}, "run_times": {"this_property": ["Our DFT code, r²SCAN DFPT permittivity and Born charges with their ground state (9 atoms, 144 k-points, further k-points of its own for the field's response): 5 s on 16 vCPUs (AMD EPYC).", "Our DFT code, RPA@r²SCAN dielectric matrix at one q-point with its ground state (9 atoms, 9 k-points, 899 empty bands, 150 eV screening cutoff): 9 s on 16 vCPUs (AMD EPYC).", "Our DFT code, DD-RSH-CAM single point (9 atoms, 108 k-points): 38 s on 16 vCPUs (AMD EPYC).", "Our DFT code, DD-RSH-CAM's screened stand-in single point with band energies (9 atoms, 108 k-points, bands at 5 k-points): 72 s on 16 vCPUs (AMD EPYC).", "Our DFT code, r²SCAN single point (9 atoms, 108 k-points): 6 s on 4 vCPUs (AMD EPYC).", "Our DFT code, HSE06 single point with band energies (9 atoms, 108 k-points, bands at 5 k-points): 45 s on 16 vCPUs (AMD EPYC).", "Our DFT code, r²SCAN single point with band energies (9 atoms, 240 k-points, bands at 4 k-points): 20 s on 4 vCPUs (Intel Xeon).", "Our DFT code, r²SCAN DFPT Γ-point phonons, permittivity and Born charges with their ground state (9 atoms, 144 k-points, further k-points of its own for the field's response): 17 s on 16 vCPUs (AMD EPYC).", "pydefect, finite-size charge corrections, 28 runs: 2 to 4 s each on 4 vCPUs, summing to 70 s.", "Its runs, timed or not, include those on the perfect crystal, and the semilocal search for the defect's structures."]}}